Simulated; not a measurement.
{"formula": "CsNiIrF6", "space_group": "Imma", "property": "relaxed structure and formation energy", "method": {"name": "r²SCAN+U (U = 2.4 eV on Ni)", "program": "our DFT code", "known_error": "On oxides and halides with a U in our tests, it missed measured formation enthalpies by 0.03 eV per atom and volumes by 1% on average. Its competing phases and elements may have used any of our builds. Put on one zero, their energies agreed within 0.13 meV per atom in nine of ten, but about one magnetic run in fifty ended in another state."}, "notes": ["The values with spin–orbit coupling rest on a further run, with no atom moved and the spins started along c. All the others leave it out. In our tests on six compounds, our DFT code and VASP differed by 0.01 eV per atom on average in the coupling's effect on the formation energy.", "The hull is built from a list of measured and predicted phases of these elements, in the same method. Most of those were relaxed by a learned potential and then loosely by DFT, which in a few left the potential's cell as it was.", "The energies of the metals with a U, and of O₂, F₂ and Cl₂, each have a shift that is fitted to measured formation enthalpies.", "In our tests on fluorides of Cr and Co, the method favoured the metal's higher valence by about 0.2 eV per metal atom, which bears on the energy above the hull.", "A label such as F1 counts that element's sites, in the structure's order.", "The formation energy is relative to bcc Cs, Ni's fitted energy, fcc Ir and F₂'s fitted energy.", "Our list of phases has no other structure of this formula, so none was compared.", "In our tests on five chlorides and bromides, the gap in r²SCAN with a U was up to 1.5 eV too narrow. We have tested no fluoride, whose gap may be several eV too narrow.", "With spin–orbit coupling a gap in r²SCAN+U is usually too narrow, so it needn't be nearer the real one than the gap without.", "r²SCAN+U can choose the wrong magnetic order, or give one to a crystal that really has none."], "values": {"formation_energy_eV_per_atom": -2.209, "energy_above_hull_meV_per_atom": 27, "band_gap_eV": 2.17, "gap_is_direct": true, "least_direct_gap_eV": 2.17, "density_g_per_cm3": 5.87, "volume_Å3_per_atom": 15.64, "magnetic_order": "antiferromagnetic", "kind_of_order_is_decided_in_this_method": true, "net_moment_μB_per_formula_unit": 0.0, "formation_energy_with_spin_orbit_eV_per_atom": -2.221, "band_gap_with_spin_orbit_eV": 1.95, "dimensions_of_bonding": 3, "is_polar": false, "nearest_neighbours_Å": {"Ni–F": 1.97, "Ir–F": 2.0, "Cs–F": 3.09}, "neighbours": {"Cs": "10 F (5 at 3.09, 1 at 3.23 and 4 at 3.56 Å) [4 more F at 3.72 Å]", "Ni": "6 F (2 at 1.97 and 4 at 2.01 Å) [NiF₆ octahedron, angles 87 to 93°]", "Ir": "6 F (4 at 2.00 and 2 at 2.02 Å) [IrF₆ octahedron, angles 82 to 98°]", "F1": "2 Ni at 1.97 Å (141° apart) and 1 Cs at 3.09 Å", "F2": "2 Ir at 2.02 Å (128° apart) and 1 Cs at 3.23 Å", "F3": "1 Ir at 2.00 Å, 1 Ni at 2.01 Å (Ir–F–Ni 133°) and 2 Cs at 3.09 and 3.56 Å"}, "shortest_distances_of_other_pairs_Å": {"Ir–Ir": 3.62, "Ni–Ir": 3.68, "Ni–Ni": 3.71}, "lowest_mixture_of_other_formulas": [{"formula": "CsIrF5", "space_group": "P2_12_12_1", "share_of_atoms": 0.389, "formation_energy_eV_per_atom": -2.189, "structure_is_by_analogy": true}, {"formula": "NiF2", "space_group": "P4_2/mnm", "share_of_atoms": 0.333, "formation_energy_eV_per_atom": -2.309, "structure_is_from": "the Materials Project"}, {"formula": "Cs2IrF6", "space_group": "P-3m1", "share_of_atoms": 0.25, "formation_energy_eV_per_atom": -2.461, "structure_is_from": "the Materials Project"}, {"formula": "Ir", "share_of_atoms": 0.028}], "energy_above_that_mixture_meV_per_atom": 27}, "structure": {"cell": {"a": 7.422, "b": 7.249, "c": 10.466}, "sites": [["Cs", "4e", 0, 0.25, 0.6069], ["Ni", "4c", 0.25, 0.25, 0.25], ["Ir", "4a", 0, 0, 0], ["F", "4e", 0, 0.25, 0.3119], ["F", "4e", 0, 0.25, 0.9152], ["F", "16j", 0.2035, 0.049, 0.1213]], "relaxed_in": "r²SCAN+U (U = 2.4 eV on Ni)", "before_relaxation": {"source": "a guess, made by putting other elements into a known structure and scaling its cell", "space_group": "Imma", "cell": {"a": 7.412, "b": 7.454, "c": 10.45}, "sites": [["Cs", "4e", 0, 0.25, 0.6221], ["Ni", "4c", 0.25, 0.25, 0.25], ["Ir", "4a", 0, 0, 0], ["F", "4e", 0, 0.25, 0.323], ["F", "4e", 0, 0.25, 0.9315], ["F", "16j", 0.1892, 0.0493, 0.1203]]}}, "notes_on_the_results": {"notes": ["DFT reaches this structure both by itself and after a learned potential has taken the relaxation's first steps. No distortion of lower symmetry was looked for, except any that an order of spins or orbitals brings, so the crystal may be unstable against one.", "Through its 6 F, Ni shares corners with 2 Ni (Ni–F–Ni 141°) and 4 Ir. Through its 6 F, Ir shares corners with 4 Ni and 2 Ir (Ir–F–Ir 128°). That count leaves out Cs.", "Occupations of the d shells' natural orbitals, out of 1 for each spin, with U = 2.4 eV on Ni: Ni, majority 1.00 × 3, 0.99 × 2 and minority 1.00 × 3, 0.11, 0.09.", "The band gap is direct, at Γ. The valence bands are as high at the zone-boundary point k = (0, 0, 1), to within 0.01 eV. Here k is in the reciprocal axes of the conventional cell."]}, "run_times": {"relaxation_and_ground_state": ["The learned potential PET-OMat, first guess at the structure, which DFT may not use (18 atoms): 10 s on 4 vCPUs (AMD EPYC).", "Our DFT code, r²SCAN+U single point, 9 runs: from 17 s (18 atoms, 3×3×3 k-mesh, light settings) to 79 s (36 atoms, 16 k-points, spin-polarised, light settings) on 4 vCPUs (Intel Xeon), summing to 5.3 min.", "Our DFT code, r²SCAN+U single point, 7 runs (spin-polarised): from 11 s to 32 s (both of those: 36 atoms, 16 k-points, light settings) on 16 vCPUs (Intel Xeon), summing to 2.4 min.", "Our DFT code, r²SCAN+U relaxation, 2 runs (18 atoms, spin-polarised, 5 steps): 17 s (3×3×3 k-mesh) and 20 s (45 k-points) on 16 vCPUs (Intel Xeon).", "Our DFT code, r²SCAN+U single point with band energies, 2 runs (18 atoms, 5×5×5 k-mesh, spin-polarised): 22 s (bands at 11 k-points) and 41 s (bands at 78 k-points) on 16 vCPUs (Intel Xeon).", "Our DFT code, r²SCAN+U single point with band energies (18 atoms, 3×3×3 k-mesh, bands at 8 k-points, spin-polarised): 27 s on 4 vCPUs (Intel Xeon).", "Our DFT code, r²SCAN+U+SOC single point with band energies, 2 runs (18 atoms, 3×3×3 k-mesh): 17 s (with a search for the band edges over many further k-points) and 22 s (bands at 8 k-points) on 16 vCPUs (Intel Xeon).", "Together these used 99 vCPU-minutes."]}}